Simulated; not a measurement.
{"formula": "SrAg2RuF8", "space_group": "P2/m", "property": "lattice thermal conductivity", "of": {"temperature_K": 300}, "method": {"name": "the phonons' Boltzmann equation with three-phonon, four-phonon and isotope scattering but none by spins, and wave-like tunnelling between branches, on forces from r²SCAN", "program": "The DFT code, phono3py 4.13 and FourPhonon 1.3, with our own scripts for the force constants", "known_error": "In our tests near 300 K, some in PBEsol, crystals that were too anharmonic for this method or had imaginary modes came out at 0.3 to 4 times the measured value."}, "notes": ["The crystal is taken as perfectly ordered, and any mixing of its elements on one kind of site, as in a solid solution, would usually lower the conductivity, and greatly if their masses differ widely.", "The forces are those of the antiferromagnetic state that was calculated, at 0 K. Heat that the spins carry is left out, and so is their scattering of phonons. That scattering would lower the lattice's part, above all where the spins are disordered. In our test at 300 K, MnF₂, MnO and MnTe, and NiO and Fe₂O₃ with a U, came out at 0.7 to 1.4 times their measured conductivities, but Cr₂O₃ at 3.4 times.", "An element's sites are numbered in the order in which the structure lists them.", "Wavevectors q are in the reciprocal axes of the conventional cell.", "The remaining notes are on the crystal's structure and ground state.", "r²SCAN can choose the wrong magnetic order, or give one to a crystal that really has none."], "caution": "Some of these results are doubtful; see the notes after them.", "structure": {"cell": {"a": 4.287, "b": 7.45, "c": 5.586, "beta": 95.43}, "sites": [["Ag", "2i", 0, 0.2512, 0], ["Sr", "1g", 0.5, 0, 0.5], ["Ru", "1h", 0.5, 0.5, 0.5], ["F", "2m", -0.003, 0, 0.2575], ["F", "2n", 0.1254, 0.5, 0.2922], ["F", "4o", 0.3946, 0.2997, 0.7064]], "relaxed_in": "r²SCAN", "starting_structure": "a calculated one from the Alexandria database"}, "values": {"conductivity_W_per_m_K": null}, "ground_state": {"method": "r²SCAN", "program": "dft", "energy_above_hull_meV_per_atom": 45, "magnetic_order": "antiferromagnetic"}, "notes_on_the_results": {"notes": ["The conductivity isn't settled, since at 300 K the calculated widths of its phonons are on average 8.9% of their frequencies, and we trust this perturbation theory only up to 8%. The fitted force constants give no imaginary phonon.", "The solution itself came to 0.96 W/(m K), as a mean over directions. That and the figures below may be far off, and count as no values. In our tests, crystals that were too anharmonic mostly came out at 0.4 to 0.9 times their measured conductivities, but CuI at 4 times. The force constants were fitted to the forces in 58 randomly displaced supercells, with Born charges found by perturbation theory with PBEsol+U, on the crystal as relaxed in that, with a U of 3.5 eV on Ru.", "By direction, the solution came to 0.98 W/(m K) along a, 0.97 along b and 0.96 along c, and its principal values are 0.85, 0.97 and 1.07. The lowest lies 40° from the normal to a and b.", "The heat capacity is 2.45 MJ/(m³ K). In displacements as large as classical thermal motion's, the cubic forces are 20% of the harmonic ones. The strongest bonds set that figure, which says little of a loosely held atom. Over all the modes, most of which carry little heat, the phonons' widths are on average 8.9% of their frequencies. Four-phonon collisions make 26% of the scattering of those that carry the heat.", "Half of the heat is carried by phonons below 45 cm⁻¹, and nine tenths below 279, in a spectrum that reaches 619 and whose widest gap runs from 352 to 453. Half is carried by free paths of over 2.4 nm, in modes that hold 2.1% of the heat capacity. Half is carried by phonons that are faster than 1.6 km/s, and half by those that live longer than 1.6 ps. These medians follow whichever modes still carry the heat, so more scattering can raise them.", "By frequency, in steps of 100 cm⁻¹ from zero, the shares of the heat are 74, 10, 7, 2, 1 and 5%, with 1% above 600. By branch, counted from the lowest at each wavevector, the first 6 carry 15, 22, 17, 6, 3 and 4%, and the other 30 together 33%.", "These are the 8 modes with the largest shares of the heat on this mesh of 693 wavevectors, each with its number of equivalent wavevectors, its frequency, speed and lifetime, and their joint share: branch 3 at q = (0, 1/7, 0), ×2, 28 cm⁻¹, 4.2 km/s, 13 ps, 3.9%; branch 3 at q = (0, 0, 1/9), ×2, 24 cm⁻¹, 3.8 km/s, 9.8 ps, 2.6%; branch 2 at q = (1/11, 0, 0), ×2, 14 cm⁻¹, 2.0 km/s, 31 ps, 2.5%; branch 2 at q = (0, 1/7, 0), ×2, 13 cm⁻¹, 2.0 km/s, 31 ps, 2.3%; branch 3 at q = (1/11, 0, 0), ×2, 25 cm⁻¹, 3.4 km/s, 8.0 ps, 1.9%; branch 2 at q = (0, 1/7, 1/9), ×4, 19 cm⁻¹, 2.0 km/s, 15 ps, 1.9%; branch 3 at q = (0, 1/7, 1/9), ×4, 36 cm⁻¹, 3.8 km/s, 3.6 ps, 1.7%; branch 3 at q = (1/11, 1/7, 0), ×4, 36 cm⁻¹, 3.4 km/s, 3.7 ps, 1.4%. The modes nearest Γ also stand for the longer waves that the mesh misses, so their shares, and those of the lowest frequencies, depend on the mesh. The four-phonon rates are sampled at random, so the lifetime and share of a mode that is scattered mostly that way can be far off.", "It would be 30% higher without four-phonon scattering, the same with one isotope of each element, and 1% lower by relaxation times, which treat every collision as resisting the flow. Tunnelling between modes gives 32% of it, or 0.31 W/(m K), which is left out of the shares of the heat above. Our own correction for the longest sound waves, which phono3py's mesh samples poorly, gives 8% of the conductivity. In grains of 100 nm, whose walls scatter every phonon, it is 0.89 W/(m K), or 93% as much. That includes 0.31 W/(m K) of tunnelling, which was calculated again with the walls' scattering added to the modes' widths. Of the heat in those grains, tunnelling aside, half is carried below 54 cm⁻¹ and nine tenths below 289, and the lowest three branches carry 50%. With tunnelling, the conductivity within such a grain is 0.92 W/(m K) along a, 0.88 along b and 0.90 along c. Tunnelling isn't calculated again for the mean values without four-phonon scattering and with one isotope of each element, but is held at 0.31 W/(m K).", "By the fitted force constants, the lowest optical mode at Γ is 46 cm⁻¹, moving the atoms mostly along a, with 99% of its kinetic energy on Ag; and the lowest mode of the waves that double the cell, at q = (1/2, 0, 1/2), is 15 cm⁻¹, with 59% of its kinetic energy on Ag and 41% on F (22% on F3 and 16% on F2). Under 40 cm⁻¹ the fit can be off by tens of cm⁻¹, and can hide a weak instability. A mode can be low because its atoms are heavy, so these shares needn't show which atom is held most loosely.", "At 300 K its phonons are strongly damped. Heat then also shifts their frequencies, which is left out, and can change the value by a third or more.", "A separate calculation of its harmonic spectrum, by frozen waves, found no imaginary mode at its own wavevectors.", "The remaining notes are on the crystal's structure and ground state.", "Without a U, the gap in r²SCAN of a compound with moments on an open d shell can be several times too narrow.", "The ground state leaves out spin–orbit coupling, which is strong on Ru, and can change or remove the moments, and with them the order and any gap."]}, "run_times": {"this_property": ["Drawing of randomly displaced supercells: 2 s on 4 vCPUs (AMD EPYC).", "r²SCAN single point, 62 runs (spin-polarised): from 36 s (72 atoms, 6 k-points) to 4.6 min (120 atoms, 2×2×2 k-mesh) on 16 vCPUs, summing to 1.8 h.", "PBEsol+U single point, 4 runs (24 atoms, spin-polarised): from 10 s (16 k-points, light settings) to 20 s (24 k-points) on 4 vCPUs (AMD EPYC), summing to 59 s.", "PBEsol+U single point, 2 runs (24 atoms, spin-polarised): 22 s (128 k-points) and 27 s (120 k-points) on 16 vCPUs.", "PBEsol+U search for the lowest filling of the orbitals, 2 runs (24 atoms, 9 k-points, spin-polarised, light settings): 10 to 72 s each on 4 vCPUs (AMD EPYC).", "PBEsol+U relaxation (24 atoms, 60 k-points, spin-polarised, 7 steps): 30 s on 16 vCPUs (AMD EPYC).", "PBEsol+U single point with band energies, 2 runs (24 atoms, 120 k-points, spin-polarised): 23 s (bands at 23 k-points) and 44 s (bands at 121 k-points) on 16 vCPUs (AMD EPYC).", "PBEsol+U DFPT permittivity and Born charges with their ground state (24 atoms, 80 k-points, further k-points of its own for the field's response, spin-polarised): 2.1 min on 16 vCPUs (AMD EPYC).", "phono3py and FourPhonon, phonon Boltzmann transport with three-phonon scattering and randomly sampled four-phonon processes, after a fit of force constants to given forces (12 atoms, 693 three-phonon q-points): 5.3 min on 16 vCPUs (AMD EPYC).", "Together these used 32 vCPU-hours."]}}